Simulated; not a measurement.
{"formula": "Sr2PdAu3Bi4", "space_group": "P-4m2", "property": "electric field gradients and quadrupole couplings", "method": {"name": "r²SCAN+rVV10", "program": "our DFT code", "known_error": "These runs use's own PAW data, which differ from the ground state's."}, "notes": ["Spin–orbit coupling is left out, which can move the gradients at and beside Au and Bi. In our tests it moved some heavy elements' by next to nothing, and Bi's in Bi₂Se₃ by over half."], "structure": {"cell": {"a": 4.807, "c": 11.72}, "sites": [["Sr", "2g", 0, 0.5, 0.23], ["Pd", "1a", 0, 0, 0], ["Au", "1b", 0.5, 0.5, 0], ["Au", "2g", 0, 0.5, 0.644], ["Bi", "1c", 0.5, 0.5, 0.5], ["Bi", "1d", 0, 0, 0.5], ["Bi", "2g", 0, 0.5, 0.8766]], "relaxed_in": "r²SCAN+rVV10", "starting_structure": "a calculated one from the Alexandria database"}, "values": {"sites": {"Sr": {"Vzz_1e21_V_per_m2": -0.76, "asymmetry": 0.42, "isotope": "87Sr", "quadrupole_coupling_size_MHz": 5.59, "highest_NQR_line_MHz": 0.918}, "Pd": {"Vzz_1e21_V_per_m2": -0.78, "asymmetry": 0.0, "isotope": "105Pd", "quadrupole_coupling_size_MHz": 12.5, "highest_NQR_line_MHz": 3.75}, "Au1": {"Vzz_1e21_V_per_m2": -2.97, "asymmetry": 0.0, "isotope": "197Au", "quadrupole_coupling_size_MHz": 39.3, "highest_NQR_line_MHz": 19.7}, "Au2": {"Vzz_1e21_V_per_m2": -8.75, "asymmetry": 0.16, "isotope": "197Au", "quadrupole_coupling_size_MHz": 116, "highest_NQR_line_MHz": 58.1}, "Bi1": {"Vzz_1e21_V_per_m2": -37.1, "asymmetry": 0.0, "Vzz_axis": "along c", "isotope": "209Bi", "quadrupole_coupling_size_MHz": 379, "highest_NQR_line_MHz": 63.1}, "Bi2": {"Vzz_1e21_V_per_m2": -38.6, "asymmetry": 0.0, "Vzz_axis": "along c", "isotope": "209Bi", "quadrupole_coupling_size_MHz": 394, "highest_NQR_line_MHz": 65.7}, "Bi3": {"Vzz_1e21_V_per_m2": -20.1, "asymmetry": 0.0, "Vzz_axis": "at right angles to c", "isotope": "209Bi", "quadrupole_coupling_size_MHz": 206, "highest_NQR_line_MHz": 34.3}}}, "ground_state": {"method": "r²SCAN+rVV10", "program": "our DFT code", "energy_above_hull_meV_per_atom": 80, "magnetic_order": "none"}, "notes_on_the_results": {"notes": ["The gradients are for atoms at rest. Vzz is the tensor's principal value of largest size. A coupling is the size of eQVzz/h, for the isotope's tabulated quadrupole moment Q (Stone, IAEA, INDC(NDS)-0833, 2021, and for Bi arXiv:2503.19488). A site's number counts its element's sites in the structure's order.", "By Löwdin's projections in our DFT code, Bi1's p orbital along the axis of Vzz holds 1.30 electrons, and the two across it 1.05 each on average; Bi2's p orbital along the axis of Vzz holds 1.30 electrons, and the two across it 1.04 each on average; Bi3's p orbital along the axis of Vzz holds 1.25 electrons, and the two across it 1.19 each on average. These counts move charge from anions to cations, so they compare only between sites with like neighbours, and to about 0.03 electron. In our tests such counts followed large changes of a gradient, but not always those of about 10%.", "The gradient at Pd is what is left of large parts that cancel. In our repeats of gradients over 0.3 × 10²¹ V/m² that passed our other checks, our DFT code's and VASP's sizes differed by over a quarter at 3 of 36 sites of Pd.", "The gradient at Au1 and Au2 is less sure than the known error says. Those of linear gold(I) were 11 to 38% too small, and those of square-planar gold(III) up to 1.9 mm/s off, most of all where the measured one is near zero.", "At Sr, Pd, Au1 and Au2, a coarser mesh of k-points may change the gradient by up to a quarter, or by 0.04 × 10²¹ V/m² where it is small."]}, "run_times": {"this_property": ["Our DFT code, r²SCAN+rVV10 single point with electric field gradients (10 atoms, 1,440 k-points): 1.7 min on 4 vCPUs (Intel Xeon).", "Our DFT code, r²SCAN+rVV10 single point with electric field gradients on a coarser k-mesh as a check (10 atoms, 726 k-points): 3.1 min on 4 vCPUs (Intel Xeon).", "Our DFT code, r²SCAN+rVV10 single point (10 atoms, 300 k-points): 1.9 min on 4 vCPUs (Intel Xeon).", "Together these used 27 vCPU-minutes."]}}